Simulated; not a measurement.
{"formula": "LaYRu2Ga2", "space_group": "P-3m1", "property": "relaxed structure and formation energy", "method": {"name": "r²SCAN", "program": "dft", "known_error": "On alloys and other crystals with few anions or none in our tests, it missed measured formation enthalpies by 0.05 eV per atom and volumes by 1.5% on average. Its competing phases and elements may have used any of our builds. Put on one zero, their energies agreed within 0.13 meV per atom in nine of ten, but about one magnetic run in fifty ended in another state."}, "notes": ["A learned potential took the relaxation's first steps, and DFT finished it. No distortion of lower symmetry was looked for, except any that an order of spins or orbitals brings, so the crystal may be unstable against one.", "The hull is built from a list of measured and predicted phases of these elements, in the same method. Most of those were relaxed by a learned potential and then loosely by DFT, which in a few left the potential's cell as it was.", "In our tests the cohesive energies of 22 transition metals missed by 0.4 eV per atom on average, and a compound carries its elements' errors in proportion.", "The states at the Fermi level are averaged over about 0.1 eV.", "Our list of phases has no other structure of this formula, so none was compared."], "values": {"formation_energy_eV_per_atom": -0.488, "energy_above_hull_meV_per_atom": 116, "cohesive_energy_eV_per_atom": 4.88, "band_gap_eV": 0.0, "states_at_fermi_level_per_eV_per_atom": 0.61, "unenhanced_sommerfeld_coefficient_mJ_per_K2_per_mol_of_atoms": 1.43, "density_g_per_cm3": 7.53, "volume_Å3_per_atom": 20.92, "magnetic_order": "none", "dimensions_of_bonding": 3, "is_polar": false, "nearest_neighbours_Å": {"Ru–Ga": 2.48, "Y–Ga": 3.05, "La–Ru": 3.24}, "neighbours": {"La": "6 Ru at 3.24 Å and 6 Ga at 3.28 Å", "Y": "6 Ga at 3.05 Å and 6 Ru at 3.09 Å", "Ru": "3 Ga at 2.48 Å, 3 Y at 3.09 Å and 3 La at 3.24 Å", "Ga": "3 Ru at 2.48 Å, 3 Y at 3.05 Å and 3 La at 3.28 Å"}, "shortest_distances_of_other_pairs_Å": {"La–Y": 3.94}, "lowest_mixture_of_other_formulas": [{"formula": "LaRuGa", "space_group": "P4/nmm", "share_of_atoms": 0.5, "formation_energy_eV_per_atom": -0.601, "structure_is_by_analogy": true}, {"formula": "YRuGa", "space_group": "Pnma", "share_of_atoms": 0.5, "formation_energy_eV_per_atom": -0.606, "structure_is_from": "OQMD"}], "energy_above_that_mixture_meV_per_atom": 116}, "structure": {"cell": {"a": 4.289, "c": 7.882}, "sites": [["La", "1a", 0, 0, 0], ["Y", "1b", 0, 0, 0.5], ["Ru", "2d", "1/3", "2/3", 0.2645], ["Ga", "2d", "1/3", "2/3", 0.7263]], "relaxed_in": "r²SCAN", "before_relaxation": {"source": "a calculated one from the Alexandria database", "space_group": "P-3m1", "cell": {"a": 4.338, "c": 7.766}, "sites": [["La", "1a", 0, 0, 0], ["Y", "1b", 0, 0, 0.5], ["Ru", "2d", "1/3", "2/3", 0.263], ["Ga", "2d", "1/3", "2/3", 0.7265]]}}, "notes_on_the_results": {"notes": ["The formation energy is relative to double hcp La, hcp Y (ferromagnetic in r²SCAN, unlike the real metal; the moments lower that metal by about 40 meV per Y atom), hcp Ru and α-Ga.", "No lower state came from starting with parallel or opposed spins."]}, "run_times": {"relaxation_and_ground_state": ["The learned potential PET-MAD, first guess at the structure, which DFT may not use (6 atoms): 9 s on 4 vCPUs (AMD EPYC).", "r²SCAN single point, 10 runs: from 10 s (6 atoms, 81 k-points, spin-polarised) to 37 s (12 atoms, 192 k-points, spin-polarised, light settings) on 4 vCPUs (Intel Xeon), summing to 3.2 min.", "r²SCAN single point, 2 runs (12 atoms, 160 k-points, spin-polarised, light settings): 19 to 28 s each on 16 vCPUs (Intel Xeon).", "r²SCAN relaxation (6 atoms, 375 k-points, 6 steps): 30 s on 4 vCPUs (Intel Xeon).", "r²SCAN single point with band energies (6 atoms, 405 k-points, bands at 202 k-points): 20 s on 4 vCPUs (Intel Xeon).", "Together these used 29 vCPU-minutes."]}}